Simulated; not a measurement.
{"material": "amorphous SiO₂/largely crystalline HfO₂ with an oxide layer of 75% U and 25% Al", "family": "dipole layers between amorphous silica and largely crystalline hafnia", "design": {"dopant": "U", "codopant": "Al", "share": 25}, "added_cations_1e14_per_cm2": {"Al": 1.81, "U": 5.44}, "method": "Learned potentials made this structure. NEP89 quenched the two films, and PET-MAD relaxed them, and then, with every mass set to 25 u, melted the middle of the stack at 5000 K, held it at 3200 K for 4.5 ps, cooled it to 1400 K in 9 ps and then to 100 K, and relaxed it. r²SCAN at 500 eV (PAW, Γ point, dipole correction) then relaxed it for up to 12 steps, towards 0.12 eV/Å. Atoms tagged 0 stayed where the potentials put them, and those tagged 2 moved as one body. The undoped stacks' and crystalline oxides' values were calculated beforehand in the DFT code, with the same PAW files. A threshold shift is the vacuum step of a blank, which is the same stack with a layer of HfO₂, less this stack's.", "check_against_measurements": "This method missed its check: for six elements, differences between mean shifts were 0.32 V off, where 0.25 was allowed and predicting no change gives 0.44. That supports a large change's direction, and not its size. The other quantities are unchecked. Measured with Al alone, in other stacks: +40 mV for each 10¹⁴/cm² (Suarez-Segovia et al., IEEE Electron Device Letters), and +0.12 V for 0.56 nm of its oxide (Zheng et al., IEEE Transactions on Electron Devices, 2022). No measured shift was compared for U.", "limits": "There is no silicon channel, gate metal or fixed charge, and the layer was put at the interface by hand. The potentials have no explicit long-range electrostatics. PET-MAD's energies favour large dipoles more than r²SCAN's do, so it probably exaggerates differences between layers. The slab's free faces can set its gap. The melt's height is fixed by an assumed volume for each oxide, which the added thickness mostly repeats.", "note": "This is one small glass. Its step scatters from glass to glass by 0.6 to 1.2 V, depending on the layer, so only the mean of many is a prediction. A state's shares are as the DFT code divides it among the atoms, and another division would give other shares.", "zero_of_the_shifts": "The blank only adds HfO₂ to HfO₂, which should shift nothing, yet its vacuum step lies 0.26 ± 0.05 V from that of the stack with no layer, for an unknown cause. So the zero of these shifts is unsure by about that much, and those from the blank were mostly more negative than the measured ones. This layer's mean shift is negative from the blank and positive from the stack with no layer, so the calculation doesn't show which way it moves a threshold.", "threshold_shift_of_all_cells_V": {"mean": -0.113, "standard_error": 0.063, "cells": 118, "mean_from_the_stack_with_no_layer": 0.161}, "r2SCAN": {"vacuum_step_hafnia_less_silica_eV": -1.279, "slab_gap_eV": 1.103, "highest_filled_state_shares": {"O": 0.88, "Si": 0.0, "Hf": 0.05, "U": 0.07, "Al": 0.0}, "lowest_empty_state_shares": {"O": 0.09, "Si": 0.0, "Hf": 0.0, "U": 0.9, "Al": 0.0}, "threshold_shift_V": 0.329, "largest_force_left_eV_per_angstrom": 0.107, "dopants": {"Al": {"effective_coordination_number": 3.99, "oxygen_bond_angstrom": 1.786, "share_of_its_oxygens_on_Si": 0.56, "share_of_its_oxygens_on_Hf": 0.67}, "U": {"effective_coordination_number": 4.23, "oxygen_bond_angstrom": 2.011, "share_of_its_oxygens_on_Si": 0.17, "share_of_its_oxygens_on_Hf": 0.76}}, "Si_O_Si_bridges": 40, "oxygens_on_one_Si": 16, "O_O_bonds": 0}, "structure_from_the_learned_potentials": {"cell_angstrom": [10.5, 10.5, 30.0], "elements": "O O O O Si O O Si O O O Si O O Si O O Si O O O O O O O O O O Si O Si O Si O O Si O Si O O O O Si O Si O O Si O O Si Si Si O O Si O O O O O Si Si O Si Si O Si Si Si O O O O O O O O O O Hf Hf Hf Hf Hf O Hf O O Hf Hf O O O O O O O O Hf O O O Hf Hf O Hf O O Hf Hf O Hf O O Hf O O O O O O Hf O O Hf Hf Hf O O Hf Hf Hf O Hf O O O O O O O O O O O O O O O U O O O O O O U U Al O O O O O Al O U U O O U O", "tags": "01000010101100001000110010110110011101110110101010101000111111100011011021212121222121112212122222112212122111122221211112211211211122221111122111111111111111111111111111111", "positions_angstrom": [[1.927, 1.31, 7.656], [2.349, 0.476, 15.041], [3.949, 4.829, 5.885], [0.362, 1.265, 5.536], [1.901, 1.433, 6.024], [4.692, 8.739, 5.401], [8.918, 0.989, 13.946], [2.369, 4.428, 6.015], [0.904, 1.678, 12.646], [0.579, 6.617, 7.459], [0.802, 6.057, 11.866], [3.811, 7.427, 13.57], [9.398, 4.539, 7.236], [5.057, 4.369, 8.086], [8.849, 8.543, 6.081], [2.846, 0.21, 5.509], [2.485, 8.224, 9.853], [0.757, 1.27, 8.773], [10.086, 7.746, 5.36], [2.122, 8.178, 5.88], [6.966, 8.936, 12.584], [6.982, 5.35, 12.956], [7.41, 8.107, 5.448], [7.438, 3.297, 8.462], [5.155, 2.342, 9.612], [5.612, 6.641, 6.695], [4.901, 7.783, 9.415], [3.1, 5.806, 10.282], [5.364, 5.053, 6.655], [2.067, 3.792, 11.532], [4.646, 1.213, 10.638], [6.166, 9.104, 7.519], [8.04, 3.655, 6.984], [3.037, 1.366, 10.928], [0.528, 5.117, 9.605], [8.95, 7.948, 9.219], [9.86, 1.13, 7.968], [8.308, 8.837, 11.728], [5.344, 1.391, 12.092], [0.762, 2.298, 9.991], [2.357, 2.89, 5.462], [8.076, 9.002, 10.106], [7.464, 4.348, 11.791], [6.804, 4.389, 6.174], [1.718, 2.224, 11.327], [1.598, 4.3, 7.471], [5.209, 7.304, 14.307], [5.981, 8.136, 6.212], [8.751, 7.284, 12.086], [1.528, 5.65, 5.26], [3.663, 9.987, 15.102], [9.491, 1.085, 6.381], [6.017, 3.633, 9.201], [8.904, 10.156, 5.929], [3.611, 9.394, 7.707], [0.962, 7.053, 5.942], [4.04, 9.518, 16.576], [10.431, 8.043, 10.022], [8.688, 6.412, 9.489], [0.93, 10.312, 9.422], [6.358, 4.401, 10.578], [5.13, 1.675, 13.696], [3.699, 7.327, 10.406], [8.875, 8.168, 7.655], [4.966, 9.235, 8.598], [0.256, 5.11, 7.974], [4.037, 7.576, 11.96], [1.697, 5.185, 10.806], [3.306, 9.262, 6.108], [1.195, 9.028, 10.287], [4.972, 10.35, 9.786], [8.444, 2.309, 6.161], [2.521, 6.608, 24.677], [0.853, 0.253, 18.767], [2.516, 1.359, 24.68], [5.775, 1.245, 17.298], [6.018, 9.048, 24.736], [9.614, 5.433, 21.071], [4.266, 1.398, 22.726], [7.723, 2.857, 12.445], [9.519, 5.237, 23.206], [4.269, 2.651, 24.31], [0.77, 7.9, 24.308], [7.077, 7.224, 13.655], [7.767, 7.901, 24.308], [4.898, 0.209, 14.372], [8.925, 8.963, 19.47], [9.476, 0.173, 20.921], [7.768, 1.401, 22.725], [0.769, 2.65, 24.309], [0.888, 6.326, 20.557], [2.519, 9.049, 24.74], [2.31, 2.547, 20.254], [0.77, 4.122, 22.92], [0.765, 1.4, 22.724], [2.519, 3.8, 24.738], [9.517, 6.605, 24.678], [7.766, 6.65, 22.723], [6.025, 4.055, 17.138], [7.711, 1.519, 20.591], [6.017, 6.607, 24.678], [9.519, 3.796, 24.731], [3.968, 0.301, 18.982], [2.521, 10.487, 23.211], [7.02, 2.558, 16.368], [6.018, 1.358, 24.68], [6.018, 5.237, 23.207], [0.814, 5.342, 18.693], [0.342, 1.971, 15.464], [7.832, 5.356, 20.136], [4.144, 1.434, 20.645], [7.768, 9.374, 22.92], [6.019, 10.487, 23.21], [9.519, 9.045, 24.731], [6.019, 3.799, 24.735], [10.216, 0.737, 17.01], [4.266, 6.648, 22.721], [2.424, 0.026, 21.02], [5.981, 5.561, 21.01], [9.583, 2.69, 21.023], [3.068, 8.799, 14.128], [4.268, 4.122, 22.92], [4.268, 7.899, 24.308], [10.465, 6.567, 16.025], [2.566, 5.324, 21.114], [7.769, 2.651, 24.308], [4.4, 3.814, 18.128], [2.323, 2.609, 15.288], [4.269, 9.372, 22.921], [2.551, 7.718, 20.775], [0.889, 6.013, 14.208], [4.256, 6.522, 20.438], [9.52, 10.487, 23.208], [0.772, 9.373, 22.921], [2.519, 5.236, 23.208], [7.768, 4.123, 22.919], [8.414, 1.218, 16.896], [0.466, 7.963, 13.813], [4.895, 2.944, 19.792], [7.56, 0.004, 19.235], [3.967, 5.586, 18.759], [9.519, 1.355, 24.681], [0.768, 6.648, 22.723], [8.79, 3.74, 15.892], [10.139, 4.421, 13.653], [10.44, 2.572, 18.229], [6.755, 8.79, 17.218], [1.353, 4.444, 15.602], [2.006, 8.208, 17.892], [3.813, 2.604, 13.965], [5.587, 9.86, 18.065], [2.795, 6.219, 13.912], [6.372, 2.312, 14.538], [8.237, 7.684, 15.104], [5.937, 0.589, 21.115], [0.23, 8.173, 20.022], [9.539, 9.784, 12.226], [0.65, 9.915, 13.552], [0.562, 1.787, 20.338], [9.635, 6.133, 10.992], [9.523, 9.083, 17.59], [8.972, 4.581, 11.313], [7.48, 3.323, 19.912], [4.618, 8.299, 19.38], [3.09, 2.799, 17.019], [9.586, 8.156, 16.061], [1.563, 9.508, 11.808], [10.242, 4.586, 17.189], [9.349, 2.712, 13.754], [8.694, 5.136, 18.251], [7.893, 7.362, 19.704], [2.296, 9.184, 19.376], [10.364, 9.752, 15.439]]}, "structure_after_r2SCAN": {"cell_angstrom": [10.5, 10.5, 30.0], "elements": "O O O O Si O O Si O O O Si O O Si O O Si O O O O O O O O O O Si O Si O Si O O Si O Si O O O O Si O Si O O Si O O Si Si Si O O Si O O O O O Si Si O Si Si O Si Si Si O O O O O O O O O O Hf Hf Hf Hf Hf O Hf O O Hf Hf O O O O O O O O Hf O O O Hf Hf O Hf O O Hf Hf O Hf O O Hf O O O O O O Hf O O Hf Hf Hf O O Hf Hf Hf O Hf O O O O O O O O O O O O O O O U O O O O O O U U Al O O O O O Al O U U O O U O", "tags": "01000010101100001000110010110110011101110110101010101000111111100011011021212121222121112212122222112212122111122221211112211211211122221111122111111111111111111111111111111", "positions_angstrom": [[1.927, 1.31, 7.656], [2.233, 0.227, 14.921], [3.949, 4.829, 5.885], [0.362, 1.265, 5.536], [1.901, 1.433, 6.024], [4.692, 8.739, 5.401], [8.798, 0.748, 13.922], [2.369, 4.428, 6.015], [0.895, 1.636, 12.679], [0.579, 6.617, 7.459], [0.682, 5.918, 11.83], [3.678, 7.192, 13.468], [9.398, 4.539, 7.236], [5.057, 4.369, 8.086], [8.849, 8.543, 6.081], [2.846, 0.21, 5.509], [2.454, 8.188, 9.82], [0.757, 1.27, 8.773], [10.086, 7.746, 5.36], [2.122, 8.178, 5.88], [6.852, 8.77, 12.553], [6.926, 5.126, 12.966], [7.41, 8.107, 5.448], [7.438, 3.297, 8.462], [5.113, 2.254, 9.488], [5.612, 6.641, 6.695], [4.872, 7.743, 9.368], [3.011, 5.75, 10.189], [5.364, 5.053, 6.655], [2.062, 3.746, 11.537], [4.612, 1.183, 10.576], [6.166, 9.104, 7.519], [8.04, 3.655, 6.984], [3.012, 1.328, 10.906], [0.468, 5.044, 9.6], [8.924, 7.891, 9.2], [9.86, 1.13, 7.968], [8.19, 8.654, 11.701], [5.343, 1.357, 12.005], [0.73, 2.258, 10.024], [2.357, 2.89, 5.462], [7.997, 8.892, 10.094], [7.385, 4.173, 11.754], [6.804, 4.389, 6.174], [1.702, 2.178, 11.346], [1.598, 4.3, 7.471], [5.051, 7.086, 14.257], [5.981, 8.136, 6.212], [8.623, 7.093, 12.015], [1.528, 5.65, 5.26], [3.556, 9.75, 14.913], [9.491, 1.085, 6.381], [5.986, 3.569, 9.162], [8.904, 10.156, 5.929], [3.611, 9.394, 7.707], [0.962, 7.053, 5.942], [3.995, 9.204, 16.337], [10.392, 8.026, 9.989], [8.675, 6.345, 9.412], [0.938, 10.299, 9.396], [6.236, 4.262, 10.598], [5.035, 1.495, 13.599], [3.659, 7.253, 10.32], [8.875, 8.168, 7.655], [4.966, 9.235, 8.598], [0.256, 5.11, 7.974], [4.0, 7.407, 11.886], [1.648, 5.111, 10.777], [3.306, 9.262, 6.108], [1.16, 8.991, 10.226], [4.961, 10.288, 9.816], [8.444, 2.309, 6.161], [2.106, 6.218, 24.504], [0.489, -0.08, 18.674], [2.102, 0.969, 24.507], [5.517, 0.958, 17.218], [5.604, 8.658, 24.563], [9.219, 5.025, 20.894], [3.851, 1.008, 22.553], [7.67, 2.672, 12.395], [9.105, 4.847, 23.033], [3.854, 2.261, 24.137], [0.356, 7.51, 24.135], [6.911, 7.026, 13.581], [7.353, 7.511, 24.134], [4.75, -0.018, 14.138], [8.556, 8.574, 19.262], [9.088, -0.213, 20.756], [7.354, 1.011, 22.552], [0.355, 2.26, 24.136], [0.477, 5.99, 20.428], [2.105, 8.658, 24.566], [1.905, 2.224, 20.299], [0.356, 3.732, 22.747], [0.35, 1.009, 22.551], [2.105, 3.41, 24.564], [9.103, 6.215, 24.505], [7.352, 6.26, 22.55], [5.839, 3.811, 17.096], [7.316, 1.149, 20.431], [5.603, 6.217, 24.505], [9.105, 3.406, 24.558], [3.57, -0.024, 18.797], [2.107, 10.097, 23.038], [6.796, 2.264, 16.377], [5.604, 0.968, 24.507], [5.604, 4.847, 23.034], [0.577, 5.065, 18.522], [0.184, 1.706, 15.412], [7.455, 4.963, 19.937], [3.732, 1.112, 20.478], [7.354, 8.984, 22.747], [5.604, 10.097, 23.037], [9.105, 8.655, 24.558], [5.605, 3.409, 24.562], [9.998, 0.448, 16.911], [3.852, 6.258, 22.548], [2.037, -0.311, 20.864], [5.596, 5.189, 20.817], [9.162, 2.308, 20.839], [2.899, 8.568, 13.983], [3.854, 3.731, 22.747], [3.854, 7.509, 24.135], [10.28, 6.274, 15.891], [2.161, 4.977, 20.933], [7.355, 2.261, 24.135], [4.146, 3.548, 17.978], [2.158, 2.359, 15.109], [3.854, 8.982, 22.748], [2.14, 7.376, 20.651], [0.742, 5.753, 14.086], [3.858, 6.163, 20.306], [9.106, 10.096, 23.035], [0.358, 8.983, 22.748], [2.105, 4.846, 23.034], [7.354, 3.733, 22.746], [8.206, 0.937, 16.893], [0.356, 7.757, 13.721], [4.467, 2.641, 19.655], [7.195, -0.375, 19.085], [3.62, 5.293, 18.585], [9.105, 0.964, 24.508], [0.353, 6.258, 22.55], [8.62, 3.422, 15.806], [9.898, 4.241, 13.544], [10.249, 2.301, 18.151], [6.45, 8.321, 17.31], [1.198, 4.181, 15.41], [1.714, 8.068, 17.613], [3.709, 2.398, 13.868], [5.3, 9.534, 17.978], [2.655, 5.986, 13.766], [6.258, 2.062, 14.509], [8.055, 7.477, 15.021], [5.526, 0.241, 20.905], [-0.129, 7.795, 19.772], [9.455, 9.56, 12.238], [0.565, 9.694, 13.52], [0.188, 1.398, 20.252], [9.532, 5.948, 10.916], [9.227, 8.788, 17.43], [8.845, 4.408, 11.168], [7.1, 2.923, 19.663], [4.17, 7.976, 19.271], [2.882, 2.51, 16.852], [9.434, 7.865, 15.943], [1.498, 9.445, 11.774], [10.057, 4.261, 17.066], [9.233, 2.478, 13.715], [8.489, 4.777, 18.096], [7.572, 6.95, 19.521], [1.992, 8.83, 19.222], [10.255, 9.463, 15.377]]}, "run_times": ["melt and quench of 2 cells with the learned potential PET-MAD, 64 runs (173 atoms): 2,999 to 6,741 s each on 4 vCPUs (AMD EPYC, Intel Xeon).", "r²SCAN relaxation, 126 runs (173 atoms): 633 to 6,068 s each on 16 vCPUs (AMD EPYC, Intel Xeon).", "HSE06 single point, 4 runs (173 atoms): 687 to 966 s each on 16 vCPUs (AMD EPYC, Intel Xeon)."]}